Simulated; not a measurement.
{"formula": "CaRh3P2", "space_group": "C2/m", "property": "Bader charges", "method": {"name": "r²SCAN, with Bader's analysis of the density", "program": "our DFT code", "known_error": "In our tests on over 100 crystals, our DFT code's and VASP's mean charges of an element differed by 0.01 e in the median, and by about 0.3 e at most, in perchlorates, where our DFT code's match a calculation with all the electrons."}, "notes": ["Sites are numbered by element in the order of the structure's list, and are given only where an element's atoms differ by 0.05 e or more.", "A Bader charge is not an oxidation state: in a salt it's usually smaller, and in an alloy it also counts how the atoms share the space.", "Our own script averages the atoms' charges, and gives any maximum of the density on a bond between two like atoms of a non-metal or metalloid to those atoms.", "Electrons between the atoms, as in an electride, count as an atom's unless the density has a maximum there."], "values": {"mean_charges_e": {"Ca": 1.4, "Rh": -0.25, "P": -0.33}, "charges_of_unlike_sites_e": {"Rh1": -0.22, "Rh2": -0.23, "Rh3": -0.21, "Rh4": -0.27, "Rh5": -0.28, "P1": -0.39, "P2": -0.21, "P3": -0.39}, "mean_basin_volumes_Å3": {"Ca": 12.1, "Rh": 16.5, "P": 15.4}}, "structure": {"cell": {"a": 15.609, "b": 3.857, "c": 9.664, "beta": 107.43}, "sites": [["Ca", "2a", 0, 0, 0], ["Ca", "4i", 0.158, 0, 0.6952], ["Rh", "2d", 0, 0.5, 0.5], ["Rh", "4i", 0.0359, 0, 0.3184], ["Rh", "4i", 0.2191, 0, 0.398], ["Rh", "4i", 0.321, 0, 0.0427], ["Rh", "4i", 0.3713, 0, 0.7909], ["P", "4i", 0.1963, 0, 0.1325], ["P", "4i", 0.3623, 0, 0.5499], ["P", "4i", 0.4594, 0, 0.2201]], "relaxed_in": "r²SCAN", "starting_structure": "a calculated one from the Alexandria database"}, "ground_state": {"method": "r²SCAN", "program": "our DFT code", "energy_above_hull_meV_per_atom": 42, "magnetic_order": "none"}, "run_times": {"this_property": ["Our DFT code, r²SCAN single point with Bader charges (18 atoms, 375 k-points): 49 s on 16 vCPUs (Intel Xeon)."]}}